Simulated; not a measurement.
{"formula": "RbNaUBr6", "space_group": "P-31c", "property": "band gap", "method": {"name": "HSE06, without phonons or spin–orbit coupling", "program": "dft", "known_error": "We have no test on such magnets, and in our tests on four magnetic dioxides of actinides HSE06 missed the measured gap by 0.3 eV on average."}, "notes": ["Spin–orbit coupling, which is left out, splits a partly filled f shell, and may change this gap markedly.", "Coordinates of k are in the reciprocal axes of the conventional cell.", "The remaining notes are on the crystal's structure and ground state.", "The ground state's moments on uranium are the spins alone, without the orbital moments that spin–orbit coupling brings. The real moments on uranium, and their order, may be quite different, or they may vanish.", "r²SCAN+U can choose the wrong magnetic order, or give one to a crystal that really has none."], "caution": "Some of these results are doubtful; see the notes after them.", "structure": {"cell": {"a": 7.469, "c": 14.876}, "sites": [["Rb", "2b", 0, 0, 0], ["Na", "2c", "1/3", "2/3", 0.25], ["U", "2d", "2/3", "1/3", 0.25], ["Br", "12i", 0.0175, 0.3767, 0.6399]], "relaxed_in": "r²SCAN+U (U = 1 eV on uranium)", "starting_structure": "a calculated one from the Alexandria database"}, "values": {"band_gap_eV": 3.16, "gap_type": "direct", "valence_top_at": "M", "conduction_bottom_at": "M", "least_direct_gap_eV": 3.16, "band_gap_with_spin_orbit_eV": null, "sizes_of_the_largest_moments_within_atomic_spheres_μB": {"U": 1.94}}, "ground_state": {"method": "r²SCAN+U", "program": "dft", "energy_above_hull_meV_per_atom": 11, "band_gap_eV": 1.81, "band_gap_with_spin_orbit_eV": 1.46, "magnetic_order": "ferromagnetic", "kind_of_order_is_decided_in_this_method": false}, "notes_on_the_results": {"notes": ["Both edges belong to the majority spin.", "The valence bands are as high at a point near k = (0.63, −0.27, 0.17), to within 0.01 eV.", "HSE06's state is the lower of two that were found with the d or f orbitals filled differently, by 89 meV per atom.", "HSE06 with spin–orbit coupling isn't set up here for magnets. The change that the coupling makes in r²SCAN+U would leave a gap of 2.81 eV, but what it does to this partly filled shell there needn't hold in HSE06.", "The remaining notes are on the crystal's structure and ground state.", "The magnetic order is undecided, since the lowest states are too close to rank with confidence. The spins lie 7.5 Å or more apart and hardly couple, so they would be paramagnetic at all but the lowest temperatures."]}, "run_times": {"this_property": ["HSE06 single point with band energies (18 atoms, 12 k-points, bands at 3 k-points, spin-polarised): 5.7 min on 16 vCPUs (AMD EPYC).", "HSE06 single point with band energies (18 atoms, 12 k-points, bands at 3 k-points, spin-polarised): 5.2 min on 32 vCPUs (Intel Xeon).", "PBEsol+U single point, 2 runs (18 atoms, 4 k-points, spin-polarised): 6 to 7 s each on 4 vCPUs (AMD EPYC).", "PBEsol+U search for the lowest filling of the orbitals (18 atoms, 4 k-points, spin-polarised, light settings): 45 s on 4 vCPUs (Intel Xeon).", "Together these used 4.4 vCPU-hours."]}}